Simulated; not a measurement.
{"formula": "Mn2PtN", "space_group": "Pmmn", "property": "magnetic ground state among collinear orders", "method": {"name": "r²SCAN", "program": "dft", "known_error": "On metals of V to Ni other than oxides and halides in our tests, it told rightly whether a magnet has a net moment or is an antiferromagnet in 82 of 96, made strong magnets' net moments 14% too large on average, and gave moments to 13 of 22 that have no magnetic order. Its competing phases and elements may have used any of our builds. Put on one zero, their energies agreed within 0.13 meV per atom in nine of ten, but about one magnetic run in fifty ended in another state."}, "notes": ["The moments are spins alone, and a site's is that within a sphere whose radius is about 0.4 of its atom's shortest bond.", "A label such as Mn1 counts that element's sites, in the structure's order.", "The values with spin–orbit coupling rest on a further run, with no atom moved and the spins started along c. All the others leave it out.", "Plain r²SCAN's moments in the antiferromagnetic metals that we tested were about right where the measured ones are large, but 1 to 2 μB too high where those are about 2 μB or less. Plain r²SCAN also gives moments, small or large, to many metals that have no magnetic order.", "r²SCAN's large moments on Mn made several metals' volumes over 5% too large in our tests."], "caution": "Some of these results are doubtful; see the notes after them.", "structure": {"origin_choice": 2, "cell": {"a": 2.867, "b": 4.029, "c": 8.396}, "sites": [["Mn", "2a", 0.25, 0.25, 0.0859], ["Mn", "2a", 0.25, 0.25, 0.7301], ["Pt", "2a", 0.25, 0.25, 0.4076], ["N", "2b", 0.25, 0.75, 0.089]], "relaxed_in": "r²SCAN", "starting_structure": "a calculated one from the Alexandria database"}, "values": {"magnetic_order": "antiferromagnetic", "kind_of_order_is_decided_in_this_method": true, "net_moment_μB_per_formula_unit": 0.0, "site_moments_μB": {"Mn1": [3.22, -3.22], "Mn2": [3.48, -3.48], "N": [0.04, -0.04]}, "with_spin_orbit": {"sizes_of_spin_moments_μB": {"Mn": {"from": 3.21, "to": 3.47}}}, "without_it_on_the_same_k_points": {"sizes_of_spin_moments_μB": {"Mn": {"from": 3.22, "to": 3.48}}}, "list_of_orders": [{"order": "the ground state's order (spins opposed in 2/3 of the Mn1–Mn1 pairs at 2.86 Å, all of the Mn2–Mn2 pairs at 2.87 Å, all of the Mn1–Mn2 pairs at 2.99 Å, none of the Mn1–Mn1 pairs at 4.03 Å, none of the Mn1–Mn2 pairs at 4.14 Å and all at 5.41 Å)", "energy_meV_per_magnetic_atom": -273}, {"order": "spins opposed in 2/3 of the Mn1–Mn1 pairs at 2.86 Å, all of the Mn2–Mn2 pairs at 2.87 Å, all of the Mn1–Mn2 pairs at 2.99 Å, none of the Mn1–Mn1 pairs at 4.03 Å, none of the Mn1–Mn2 pairs at 4.14 Å and none at 5.41 Å", "energy_meV_per_magnetic_atom": -246}, {"order": "spins opposed in 2/3 of the Mn1–Mn1 pairs at 2.86 Å, all of the Mn2–Mn2 pairs at 2.87 Å, all of the Mn1–Mn2 pairs at 2.99 Å, all of the Mn1–Mn1 pairs at 4.03 Å, none of the Mn1–Mn2 pairs at 4.14 Å and all at 5.41 Å", "energy_meV_per_magnetic_atom": -236}, {"order": "spins opposed in 2/3 of the Mn1–Mn1 pairs at 2.86 Å, all of the Mn2–Mn2 pairs at 2.87 Å, none of the Mn1–Mn2 pairs at 2.99 Å, all of the Mn1–Mn1 pairs at 4.03 Å, all of the Mn1–Mn2 pairs at 4.14 Å and none at 5.41 Å", "energy_meV_per_magnetic_atom": -186}, {"order": "parallel spins", "energy_meV_per_magnetic_atom": 0}]}, "ground_state": {"method": "r²SCAN", "program": "dft", "energy_above_hull_meV_per_atom": 110}, "notes_on_the_results": {"notes": ["By their coarse meshes of k-points, the list's energies can be several meV off.", "Spins are opposed in 2/3 of the Mn1–Mn1 pairs at 2.86 Å and in all of the Mn2–Mn2 pairs at 2.87 Å. The pairs that N bridges at over 140° are Mn–N–Mn at 4.03 Å (179°) and 4.14 Å (179°), all parallel.", "This is the lowest state found from 41 collinear starts. The list's distances and energies, per Mn, are from rougher runs with fewer k-points, on one structure close to the final one. With the two compared states relaxed and with the full k-points, this state lies 246 meV per Mn below parallel spins. The list leaves out further states, from −233 up.", "In its magnetic order, a distortion strains the crystal by up to 1.7% and shifts atoms by up to 0.02 Å, which is averaged out in the structure that is given. Before that averaging, Mn2 has 2 N at 2.04 and 2.14 Å."]}}